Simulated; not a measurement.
{"formula": "FeSi2", "space_group": "Cmce", "property": "pair of antisites", "of": {"defect": "Fe and Si on each other's sites", "charge": 0}, "method": {"name": "r²SCAN supercell, relaxed in a fixed cell", "program": "dft", "known_error": "It wasn't checked against measurement; in seven tests a larger cell changed it by up to 0.34 eV, and may change it by more where the two atoms aren't neighbours or leave their sites."}, "notes": ["Two nearby atoms of unlike elements, from among Fe and Si, were exchanged in a supercell of 96 atoms that repeats every 10.9 Å, and all atoms were relaxed in the fixed cell.", "Only the neutral defect was calculated, though in a crystal with a gap a charged one may cost less.", "An element's sites are numbered in the order in which the structure lists them.", "The remaining notes are on the crystal's structure and ground state.", "In an intermetallic compound, boride, carbide or silicide of a transition metal, the gap in r²SCAN can be too wide as well as too narrow."], "structure": {"cell": {"a": 9.814, "b": 7.704, "c": 7.755}, "sites": [["Fe", "8d", 0.2168, 0, 0], ["Fe", "8f", 0, 0.1932, 0.1878], ["Si", "16g", 0.1267, 0.0444, 0.727], ["Si", "16g", 0.1282, 0.2265, 0.4506]], "relaxed_in": "r²SCAN", "starting_structure": "a measured one from the Crystallography Open Database"}, "values": {"energy_to_exchange_two_nearby_atoms_eV": 3.73}, "ground_state": {"method": "r²SCAN", "program": "dft", "energy_above_hull_meV_per_atom": 0, "magnetic_order": "none"}, "notes_on_the_results": {"notes": ["The cheapest pair is Fe2–Si1 (2.31 Å), whose exchange takes 3.73 eV.", "The mean distance to the atoms that were nearest to each site goes from 2.36 to 2.45 Å with Si on Fe2's site and from 2.43 to 2.43 Å with Fe on Si1's site.", "The exchanged atoms' moments: Fe +2.0 μB, against +0.0 on its own site. Each is counted in a sphere whose size follows the atom's shortest bond, so part of a change can come from that. It has a moment of 2.00 μB. The crystal's gap in r²SCAN is 0.95 eV, and the swap leaves 2.0 electrons in it, about 0.2 eV above the valence band, and 1.0 empty states in it, about 0.6 eV above the valence band.", "A learned potential (PET-OMat) gave DFT its first guesses, and found no other low minimum by pushing the atoms around this pair, leaving aside any in which it goes back. Also relaxed: Fe2–Si2 (2.31 Å), 0.16 eV higher; Fe1–Si1 (2.36 Å), 0.21 eV higher; Fe1–Si1 (2.32 Å), 0.38 eV higher; Fe2–Si1 (2.39 Å), 0.50 eV higher; Fe1–Si2 (2.31 Å), 0.50 eV higher; Fe1–Si2 (2.35 Å), 0.59 eV higher; Fe2–Si2 (2.41 Å), 0.68 eV higher."]}, "run_times": {"this_property": ["The learned potential PET-OMat, relaxations of a supercell with an antisite pair (96 atoms, 8 defect positions): 41 s on 16 vCPUs (Intel Xeon).", "r²SCAN relaxation in a fixed cell, 16 runs (96 atoms, 16 k-points): from 7.6 min (6 steps) to 70 min (spin-polarised, 7 steps) on 16 vCPUs (AMD EPYC), summing to 7.0 h.", "r²SCAN single point, 10 runs (96 atoms, spin-polarised): from 6.0 min to 57 min (both of those: 16 k-points) on 16 vCPUs (AMD EPYC), summing to 2.8 h.", "r²SCAN single point (24 atoms, 64 k-points): 17 s on 4 vCPUs (AMD EPYC).", "Together these used 156 vCPU-hours.", "Its runs, timed or not, include those on the perfect crystal."]}}